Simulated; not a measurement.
{"formula": "Cu2HgSiTeS3", "space_group": "Cm", "property": "point defect", "of": {"defect": "Mg on Cu's site"}, "method": {"name": "HSE06 supercell at one k-point, with the atoms held where r²SCAN left them after a search in PBEsol, and corrected for its size", "program": "VASP 6.6.1, with our DFT code for the band gap and the permittivities, and pydefect 0.10.1 for the correction"}, "notes": ["Charges from +1 to −1 were calculated, in a supercell of 48 atoms whose images lie 10.3 Å apart. There, at one mean-value k-point, away from Γ, VASP relaxed eleven defect structures with PBEsol, and then, with r²SCAN, the best at each charge that the defect held. A relaxation stops, often at its first step in the second functional, once it is predicted to gain under 4 meV more in the first or 8 meV in the second, and that gain is counted. One that runs out of steps may have up to 50 meV left. The size correction (after Kumagai and Oba) uses a static permittivity of 12 to 21 by axis.", "VASP then ran HSE06 on four of the defect's structures and on the perfect cell, with the atoms held. Those are the states that were stable in r²SCAN or might become so, and the hybrid hasn't tested any other charge. The valence-band top is the perfect cell's highest level, moved by r²SCAN's step from its k-point to the true top, and the gap of 1.2 eV is HSE06's by our DFT code. These values leave out spin–orbit coupling, which hardly changes the ground state's gap.", "Only the nearest neighbours are listed, so longer bonds may be left out.", "A shallow level's depth isn't the hybrid's own, since the model takes its mass and permittivity from the study in r²SCAN.", "The remaining notes are on the crystal's structure and ground state.", "r²SCAN puts Cu's and Ag's filled d levels too high, so such a compound's gap is typically 0.6 to 1.1 eV too narrow, and can close."], "caution": "Some of these results are doubtful; see the notes after them.", "values": {"host_band_gap_eV": 1.21, "stable_charges": [1, 0], "transition_levels": [{"charges": "+1/0", "above_valence_band_eV": 1.2, "below_conduction_band_eV": 0.01, "kind": "shallow donor"}]}, "structure": {"cell": {"a": 8.026, "b": 7.975, "c": 6.559, "beta": 125.86}, "sites": [["Cu", "4b", 0, 0.2242, 0], ["Hg", "2a", 0.4974, 0, 0.4831], ["Si", "2a", 0.9566, 0, 0.454], ["Te", "2a", 0.341, 0, 0.7563], ["S", "2a", 0.8876, 0, 0.7272], ["S", "4b", 0.348, 0.2834, 0.2122]], "relaxed_in": "r²SCAN", "starting_structure": "a calculated one from the Open Quantum Materials Database"}, "ground_state": {"method": "r²SCAN", "program": "our DFT code", "energy_above_hull_meV_per_atom": 91, "magnetic_order": "none"}, "notes_on_the_results": {"notes": ["As the Fermi level rises through the gap, the defect's charge goes from +1 to 0. (+1/0) is shallow: no deeper state of its electron was found, and a hydrogen-like model with a calculated band mass of 0.19 free-electron masses binds it by roughly 0.011 eV. No negative state was found to be stable in the gap (though the crossing (+1/−1) lies only 0.22 eV inside the conduction band).", "Counting from the valence-band top, the study from r²SCAN's energies, in the same gap, has (+1/0) shallow, about 0.011 eV from the conduction-band bottom by a hydrogen-like model.", "At a charge of +1, it has 3 S at 2.44 Å and 1 Te at 2.71 Å, where Cu had 3 S at 2.32 Å and 1 Te at 2.58 Å.", "At a charge of −1 the extra electrons spread widely from each of the search's usual starting structures that settled in PBEsol, whose conduction band lies too low. So four distorted starting structures were relaxed again at a k-point where that band lies 0.62 eV higher. The lowest structure that kept those electrons localised was relaxed in r²SCAN at the usual k-point, and kept them there too.", "These further numbers aren't settled. Another state at a charge of 0 isn't counted, since some of the charge is in a band. If it is counted, then by HSE06's own states, at +1, 0 and −1, (+1/0) lies 0.27 eV inside the conduction band. The energy of so spread an electron depends on the cell. At its one k-point, the perfect crystal's lowest empty level lies 0.54 eV above the conduction-band bottom, and the electron gains up to 0.13 eV by exchange with itself."], "on_the_method": {"known_error": "Twenty donors' levels were 0.13 eV from measured ones on average, but the eight deeper than 0.1 eV were 0.3 off and the worst 1.2."}}, "run_times": {"this_property": ["Our DFT code, r²SCAN single point (8 atoms, 60 k-points): 6 s on 4 vCPUs (AMD EPYC 9R45).", "Our DFT code, HSE06 single point with band energies (8 atoms, 80 k-points, bands at 2 k-points): 82 s on 16 vCPUs (Intel Xeon).", "Our DFT code, r²SCAN single point with band energies (8 atoms, 5×5×5 k-mesh, bands at 4 k-points): 12 s on 4 vCPUs (Intel Xeon).", "Our DFT code, r²SCAN DFPT Γ-point phonons, permittivity and Born charges with their ground state (8 atoms, 245 k-points, further k-points of its own for the field's response): 90 s on 16 vCPUs (AMD EPYC).", "pydefect, finite-size charge corrections, 13 runs: 2 to 3 s each on 4 vCPUs, summing to 28 s.", "Its runs, timed or not, include those on the perfect crystal, and the semilocal search for the defect's structures."]}}